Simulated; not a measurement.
{"formula": "TiC", "space_group": "Fm-3m", "property": "relaxed structure and ground state", "method": {"name": "revPBE+D3", "program": "dft", "in_general": "The crystal is relaxed with density functional theory in a plane-wave PAW code, using revPBE+D3, with spin. That is revPBE, a GGA functional, with the D3(BJ) correction for dispersion forces. DFT starts from a learned potential's guess (PET-MAD or PET-OMat) where that lies near the starting structure, and from the starting structure too where the guess goes far. A few collinear magnetic orders are tried wherever a moment survives, and the relaxation keeps the starting symmetry unless such an order lowers it. All this is at 0 K, for perfectly ordered crystals, without zero-point energy, spin–orbit coupling or a Hubbard U."}, "structure": {"cell": {"a": 4.27}, "sites": [["Ti", "4a", 0, 0, 0], ["C", "4b", 0.5, 0.5, 0.5]], "relaxed_in": "revPBE+D3", "starting_structure": "a measured one from the Crystallography Open Database", "before_relaxation": {"space_group": "Fm-3m", "cell": {"a": 4.328}, "sites": [["Ti", "4a", 0, 0, 0], ["C", "4b", 0.5, 0.5, 0.5]]}}, "values": {"volume_Å3_per_atom": 9.73, "density_g_per_cm3": 5.11, "formation_energy_eV_per_atom": -0.931, "band_gap_eV": 0.0, "magnetic_order": "none"}, "measured": ["Measured at an unlisted temperature: a = 4.328 Å (Acta Chemica Scandinavica A 32, 89, 1978; COD 9012564). The relaxed volume is 4.0% smaller."], "notes_on_the_results": {"notes": ["Relaxed TiC: space group Fm-3m, 2 atoms in the primitive cell, 9.73 Å³ per atom, 5.11 g/cm³", "Neighbours: Ti has 6 C at 2.14 Å and 12 Ti at 3.02 Å [TiC₆ octahedron]. C has 6 Ti at 2.14 Å.", "Formation energy: −0.931 eV per atom, from ω-Ti (space group P6/mmm; revPBE+D3 puts this form 19 meV per atom lower than hcp Ti) and graphite (space group P6_3/mmc).", "Magnetism: no moments. No lower state came from starting with parallel spins.", "Band gap (revPBE+D3): none, so it is a metal. Its electrons could fill whole bands, but these overlap the next by at least 1.14 eV. The density of states at the Fermi level, averaged over about 0.1 eV, is 0.14 per eV per atom."]}, "run_times": {"this_calculation": ["revPBE+D3 single point, 4 runs (2 atoms): from 1 s (432 k-points, spin-polarised) to 1 s (14×14×14 k-mesh, spin-polarised, light settings) on 4 vCPUs (AMD EPYC), summing to 4 s.", "revPBE+D3 relaxation, 2 runs (2 atoms): 3 s (16×16×16 k-mesh, 5 steps) and 3 s (22×22×22 k-mesh, 3 steps) on 4 vCPUs (AMD EPYC).", "revPBE+D3 single point with band energies (2 atoms, 13×13×13 k-mesh, bands at 332 k-points): 1 s on 4 vCPUs (AMD EPYC).", "s-dftd3, D3 dispersion energies at several volumes (2 atoms): 1 s on 4 vCPUs (AMD EPYC).", "Together these used 48 vCPU-seconds."]}}